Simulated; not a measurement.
{"formula": "Ca6Pd2AuN", "space_group": "P2_1/c", "property": "Bader charges", "method": {"name": "r²SCAN, with Bader's analysis of the density", "program": "our DFT code", "known_error": "In our tests on over 100 crystals, our DFT code's and VASP's mean charges of an element differed by 0.01 e in the median, and by about 0.3 e at most, in perchlorates, where our DFT code's match a calculation with all the electrons."}, "notes": ["A Bader charge is not an oxidation state: in a salt it's usually smaller, and in an alloy it also counts how the atoms share the space.", "Our own script averages the atoms' charges, and gives any maximum of the density on a bond between two like atoms of a non-metal or metalloid to those atoms.", "Electrons between the atoms, as in an electride, count as an atom's unless the density has a maximum there.", "The values leave out spin–orbit coupling."], "structure": {"cell": {"a": 6.8, "b": 7.477, "c": 11.633, "beta": 122.38}, "sites": [["Ca", "4e", 0.1434, 0.1569, 0.4398], ["Ca", "4e", 0.2879, 0.7092, 0.4325], ["Ca", "4e", 0.4144, 0.0464, 0.2732], ["Pd", "4e", 0.1984, 0.106, 0.7395], ["Au", "2a", 0, 0, 0], ["N", "2d", 0.5, 0, 0.5]], "relaxed_in": "r²SCAN", "starting_structure": "a calculated one from the Alexandria database"}, "values": {"mean_charges_e": {"Ca": 1.33, "Pd": -2.03, "Au": -1.83, "N": -2.08}, "mean_basin_volumes_Å3": {"Ca": 15.7, "Pd": 45.0, "Au": 43.8, "N": 21.7}}, "ground_state": {"method": "r²SCAN", "program": "our DFT code", "energy_above_hull_meV_per_atom": 81, "magnetic_order": "none"}, "run_times": {"this_property": ["Our DFT code, r²SCAN single point with Bader charges (20 atoms, 200 k-points): 48 s on 16 vCPUs (Intel Xeon)."]}}